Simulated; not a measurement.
{"step": "AlH(Me-amd)* → AlH* + Me-amd*", "abbreviations": {"Me-amd": "N,N'-dimethylacetamidinate, C4H9N2"}, "face": "CoAl(110)", "about": "Part of a network of reactions for the thermal atomic layer deposition of CoAl on itself. The slab was cut from the crystal at rev-vdW-DF2's lattice (a = 2.839 Å), and is 6.2 Å thick, with its lowest 50% of atoms held and Al and Co outermost. It's the face that NiAl and RhAl have lowest in rev-vdW-DF2, and its surface energy is 5% above that of CoAl's own lowest, (210), at the middle of the film's range of chemical potentials. In rev-vdW-DF2's tests of this slab with Cl, CO and an adatom, a finer k-mesh than the energies' moved an energy of adsorption by up to 0.02 eV (0.8%), a wider cell (where the site was the same) by 0.006 eV (0.3%), and more held layers by 0.04 eV (1.9%), where the percentages are of those energies' mean size. The clean slab has no moment in rev-vdW-DF2, but r²SCAN+rVV10 has a magnetic state that is 41 meV an atom lower, which isn't used.", "method": "Plane-wave PAW DFT in our DFT code. rev-vdW-DF2 made the structures and vibrations, from starts that learned potentials proposed, and r²SCAN+rVV10, optB88-vdW and RPBE are single points on those structures. optB88-vdW is close kin to rev-vdW-DF2, so their agreement shows little, and RPBE has no dispersion, so it binds large fragments too weakly. A star marks what is adsorbed. Each fragment is alone in its cell on a clean face, where a film that grows is crowded and rough. Energies are electronic, with no zero-point energy unless they say so. The slab is Al32Co32, with its lowest 32 atoms held, in a cell of 0.91 nm² by 25 Å, with a dipole correction. Its k-mesh is 2×2 shifted for structures and 3×3 shifted for energies, which are extrapolated from a Gaussian smearing of 0.2 eV. Each energy had a search for lower electronic states. rev-vdW-DF2's also tested for a magnet, and the other methods have spin only where it found one. Wavenumbers are with the slab held still, so by the reduced mass the stretch of a bond to one of its atoms is too low, by up to about half where that atom is much the lighter. Reactants and products are each at their lowest found, and apart, from runs that aren't among those timed here. Atoms count as bonded within 1.22 times the sum of their covalent radii plus 0.1 Å, and hollows of different stacking aren't told apart.", "search": "The learned potential PET-MAD began 32 scans, and refined the lowest, which it also tried at 24 other places. Another learned potential climbed from 32 copies of the lowest tops. DFT tried 2 of the lowest paths, and a lower one may exist. Moves between sites and conformers are taken to be faster than the step. One calculator jumped between all these structures, which is the likely cause of any warning on its trajectory's energy.", "known_errors": ["Against 15 barriers of small molecules on Ru, Rh, Ir and NiAl, derived from measurements (three are those of functionals that match molecular beams, one of them RPBE), the mean absolute error was 0.41 eV (46% of the mean size) in rev-vdW-DF2, 0.50 (55%) in r²SCAN+rVV10, 0.35 (39%) in optB88-vdW and 0.16 (18%) in RPBE. On average rev-vdW-DF2 put the 7 from the gas 0.56 eV (77%) too low, the 5 splittings on the surface 0.29 eV (31%) too low and the 3 recombinations 0.28 eV (22%) too high. In rev-vdW-DF2, 29 differences between them of over 0.2 eV (0.87 on average) were 58% off, and 86% had the right sign. So rev-vdW-DF2 missed our pass mark (0.2 eV and 25%, with differences under 50% off and 85% right in sign). RPBE met it. Trends between faces are barely tested. No measured case had a halogen, a precursor or a large ligand, or was on Mo or a silicide.", "In all 26 whole reactions that were checked against tabulated enthalpies (of metal halides, carbonyls and RuO₄), all four methods put the way from the gaseous precursor to the film too far uphill, by a mean 1.6 to 1.9 eV a molecule (47% to 57% of the mean size). Their spread doesn't show this error, and how it's shared among the steps is unknown.", "A random 162 steps were searched again on PET-MAD alone, about three times as hard and from another seed. In rev-vdW-DF2 its top was over 0.1 eV lower (about 14% of a typical barrier) in 24, and that much higher in 11. Only 10 of the lower ones were converged saddles that lead to the products, and those were at most 0.5 eV lower.", "As a test of the program alone, VASP made r²SCAN+rVV10 single points on the same structures for 1099 steps of smaller fragments without spin. Its barriers differed from our DFT code's by a mean 0.004 eV (0.6% of their mean size), and by at most 0.03."], "outcome": "The top is a saddle that was converged on DFT's forces, with a negative curvature along its mode. DFT relaxations from its two sides gave the structures before and after it. Those could stop at 0.05 eV/Å, so either may be a shelf and no true minimum.", "top_above_the_reactants_eV": {"rev-vdW-DF2": 1.23, "r²SCAN+rVV10": 1.43, "optB88-vdW": 1.2, "RPBE": 1.89, "range": "0.69 eV, 48% of their mean size (0.23 eV without RPBE)"}, "reaction_energy_eV": {"rev-vdW-DF2": 0.75, "r²SCAN+rVV10": 0.78, "optB88-vdW": 0.79, "RPBE": 1.38, "range": "0.63 eV, 68% of their mean size (0.04 eV without RPBE)", "signs": "agree"}, "rates": {"about": "By transition-state theory, at kT/h over the highest in free energy of the top and the two sides, with no tunnelling, diffusion or count of equivalent paths. Where two fragments meet, a constant is per site, and is to be multiplied by both coverages. The adsorbate's atoms vibrate harmonically on a rigid slab, with imaginary modes and those under 50 cm⁻¹ raised to that, which understates the entropy of what is loosely bound.", "°C": [200, 300, 400], "forward": {"rev-vdW-DF2_zero_point_change_to_the_top_eV": 0.0, "rev-vdW-DF2_prefactor_over_the_top_at_300_°C_per_s": "5.2e+10", "log10_rate_constant_per_s": {"rev-vdW-DF2": [-2.3, -0.1, 1.5], "r²SCAN+rVV10": [-4.5, -1.9, 0.0], "optB88-vdW": [-2.0, 0.2, 1.7], "RPBE": [-9.4, -5.9, -3.5], "range": [7.4, 6.1, 5.2], "range_without_RPBE": [2.5, 2.1, 1.7]}}, "backward": {"rev-vdW-DF2_zero_point_change_to_the_top_eV": -0.01, "rev-vdW-DF2_prefactor_over_the_top_at_300_°C_per_s": "3.9e+12", "log10_rate_constant_per_s": {"rev-vdW-DF2": [7.6, 8.5, 9.1], "r²SCAN+rVV10": [5.8, 7.0, 7.8], "optB88-vdW": [8.3, 9.1, 9.6], "RPBE": [7.2, 8.2, 8.8], "range": [2.5, 2.1, 1.8], "range_without_RPBE": [2.5, 2.1, 1.8]}}}, "in_rev-vdW-DF2": {"apart": {"AlH(Me-amd)*": "Al to 2 Al and 2 Co; H to 1 Co", "AlH*": "Al to 2 Al and 2 Co", "Me-amd*": "N to 1 Co (×2)"}, "along_the_path": {"before": {"eV_against_the_top_on_the_structures_mesh": -0.27, "parting_Al1–N6_Å": 2.06, "bonded": "Al to 2 Al and 2 Co; N to 1 Al; N to 1 Co"}, "top": {"eV_against_the_top_on_the_structures_mesh": 0.0, "parting_Al1–N6_Å": 2.47, "bonded": "Al to 2 Al and 2 Co; N to 1 Al; N to 1 Co"}, "after": {"eV_against_the_top_on_the_structures_mesh": -0.23, "parting_Al1–N6_Å": 3.59, "bonded": "Al to 2 Al and 2 Co; N to 1 Al; N to 1 Co"}}, "at_the_top": {"bonds_to_the_slab_Å": {"Al1–Co(s)": [2.22, 2.8], "Al1–Al(s)": [2.8, 2.97], "N6–Al(s)": [2.0], "N12–Co(s)": [2.0]}, "own_bonds_Å": {"Al1–N6": 2.47, "C2–N6": 1.48, "N6–C7": 1.37, "C7–C8": 1.51, "C7–N12": 1.32, "N12–C13": 1.47, "Al1–H17": 1.6}, "bader_charge_e": 0.12, "bader_charges_e": {"Al1": 1.61, "C2": 0.29, "N6": -1.38, "C7": 0.97, "C8": 0.02, "N12": -1.11, "C13": 0.3}, "work_function_eV": {"clean": 5.0, "with_it": 3.73}, "d_band_centre_of_the_bonded_atoms_when_clean_eV": -0.72, "largest_move_of_a_slab_atom_Å": 0.21, "wavenumbers_cm-1": "136i 50 74 98 115 141 148 160 194 226 233 240 304 339 367 409 457 519 555 584 614 795 945 1001 1014 1072 1087 1093 1110 1130 1315 1351 1368 1402 1409 1414 1426 1433 1442 1464 1502 1813 2859 2886 2918 2943 2946 2970 3001 3025 3064", "structure_Å": "Al1 0.00 0.00 1.82; C2 -2.89 0.40 2.98; H3 -3.04 1.27 2.30; H4 -3.88 0.15 3.40; H5 -2.21 0.72 3.79; N6 -2.35 -0.70 2.17; C7 -2.28 -1.94 2.76; C8 -2.27 -2.03 4.26; H9 -3.27 -2.27 4.66; H10 -1.58 -2.80 4.61; H11 -1.95 -1.08 4.70; N12 -2.20 -3.02 1.99; C13 -2.25 -4.32 2.67; H14 -1.24 -4.75 2.77; H15 -2.85 -5.01 2.05; H16 -2.72 -4.27 3.66; H17 0.25 0.06 3.40; Al(s) 2.20 -0.75 -0.04; Al(s) -1.17 1.67 -0.11; Co(s) -0.25 -0.68 -0.28; Co(s) 1.29 1.55 -0.13; Al(s) -2.72 -0.69 0.20; Co(s) -1.97 -3.07 0.01"}}, "run_times": ["a search for a fragment's poses with the learned potential PET-MAD (81 atoms): 571 s on 16 vCPUs (Intel Xeon).", "a search for a step's saddles with the learned potential PET-MAD (81 atoms): 1,790 s on 16 vCPUs (AMD EPYC).", "rev-vdW-DF2 search for a saddle and its ends in our DFT code, with the learned potential PET-MAD choosing the steps, 2 runs (81 atoms): 261 to 276 s each on 16 vCPUs (AMD EPYC).", "rev-vdW-DF2 relaxation of a slab in our DFT code (64 atoms): 17 s on 16 vCPUs (AMD EPYC).", "rev-vdW-DF2 single point on a slab in our DFT code, with a search for lower electronic states, 3 runs (64 to 81 atoms): 11 to 448 s each on 16 vCPUs (AMD EPYC).", "r²SCAN+rVV10 single point on a slab in our DFT code, with a search for lower electronic states, 2 runs (64 to 81 atoms): 66 to 79 s each on 16 vCPUs (AMD EPYC).", "optB88-vdW single point on a slab in our DFT code, with a search for lower electronic states, 2 runs (64 to 81 atoms): 23 to 46 s each on 16 vCPUs (AMD EPYC).", "RPBE single point on a slab in our DFT code, with a search for lower electronic states, 2 runs (64 to 81 atoms): 18 to 35 s each on 16 vCPUs (AMD EPYC).", "searches for saddles and their ends with a learned potential, and not DFT (81 atoms): 22 s on one shared H100.", "rev-vdW-DF2 force constants of an adsorbate by finite differences in our DFT code, 3 runs (81 atoms): 274 to 1,364 s each on 16 vCPUs (AMD EPYC, Intel Xeon)."]}